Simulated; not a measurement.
{"fragment": "CF2CCHCCF", "formula": "C5HF3", "face": "θ-CuAl₂(001)", "about": "Part of a network of reactions for the thermal atomic layer deposition of CuAl2 on itself. The slab was cut from the crystal at rev-vdW-DF2's lattice (a = 6.044, c = 4.870 Å), and is 7.1 Å thick, with its lowest 55% of atoms held and Al outermost. In rev-vdW-DF2 it had the lowest surface energy of 29 endings of 9 low-index faces that aren't polar, each in its smallest cell, at chemical potentials midway between those of the film's equilibria with its two neighbouring solids. In rev-vdW-DF2's tests of this slab with Cl, CO and an adatom, a finer k-mesh than the energies' moved an energy of adsorption by up to 0.07 eV (5.8%), a wider cell (where the site was the same) by 0.02 eV (1.8%), and more held layers by 0.10 eV (8.0%), where the percentages are of those energies' mean size. The film is taken to be this form of the crystal, though it may grow in another, or be amorphous.", "method": "Plane-wave PAW DFT. rev-vdW-DF2 made the structures and vibrations, from starts that learned potentials proposed, and r²SCAN+rVV10, optB88-vdW and RPBE are single points on those structures. optB88-vdW is close kin to rev-vdW-DF2, so their agreement shows little, and RPBE has no dispersion, so it binds large fragments too weakly. A star marks what is adsorbed. Each fragment is alone in its cell on a clean face, where a film that grows is crowded and rough. Energies are electronic, with no zero-point energy unless they say so. The slab is Al64Cu24, with its lowest 48 atoms held, in a cell of 1.46 nm² by 25 Å, with a dipole correction. Its k-mesh is 3×3 for structures and 3×3 for energies, which are extrapolated from a Gaussian smearing of 0.2 eV. Each energy had a search for lower electronic states. rev-vdW-DF2's also tested for a magnet, and the other methods have spin only where it found one. Free molecules and solids were relaxed in rev-vdW-DF2 too, in cells and meshes of their own, and each method has one cutoff for them and the slab. Atoms count as bonded within 1.22 times the sum of their covalent radii plus 0.1 Å, and hollows of different stacking aren't told apart. Wavenumbers are with the slab held still, so by the reduced mass the stretch of a bond to one of its atoms is too low, by up to about half where that atom is much the lighter.", "search": "The learned potential PET-MAD relaxed 112 starts, which were made by docking it at random sites. It then tried 96 changes to the lowest. Another learned potential relaxed 144 more starts. DFT relaxed 5 of the proposed structures.", "known_errors": ["Against 9 binding energies of H, O and small molecules on Ru, Rh and Ir, derived from measurements, the mean absolute error was 0.33 eV (29% of the mean size) in rev-vdW-DF2, 0.49 (43%) in r²SCAN+rVV10, 0.33 (29%) in optB88-vdW and 0.29 (25%) in RPBE. In rev-vdW-DF2, all of them were too strong. RPBE's error is mostly that of NH₃ and two alkanes, which it binds too weakly or not at all. In rev-vdW-DF2, 7 differences between them of over 0.2 eV (0.61 on average) were 25% off, and 100% had the right sign. So rev-vdW-DF2 missed our pass mark (0.2 eV and 25%, with differences under 50% off and 85% right in sign). Trends between faces are barely tested. No measured case had a halogen, a precursor or a large ligand, or was on Mo or a compound.", "A random 75 early fragments were searched again, about three times as hard and from another seed. In rev-vdW-DF2 that found a state over 0.1 eV lower (3% of a mean formation energy) in 6 of them, by at most 0.8 eV. The larger ones among them had had about 50 to 65 starts on PET-MAD, where later ones have 112."], "first_starts_that_became_something_else_on_PET-MAD": {"CCCHCCF* + 2 F*": 27, "CFCCHCCF* + F*": 23, "CCCHCCF2* + F*": 15, "CCCHCC* + 3 F*": 6}, "adsorption_energy_eV": {"reaction": "CF2CCHCCF(g) → CF2CCHCCF*", "rev-vdW-DF2": -4.5, "r²SCAN+rVV10": -4.76, "optB88-vdW": -4.67, "RPBE": -3.32, "range": "1.44 eV, 33% of their mean size (0.26 eV without RPBE)", "signs": "agree"}, "formation_energy_eV": {"reaction": "3 HF(g) + 5 CH4(g) → CF2CCHCCF* + 11 H2(g)", "rev-vdW-DF2": 8.16, "r²SCAN+rVV10": 9.08, "optB88-vdW": 7.82, "RPBE": 9.92, "range": "2.10 eV, 24% of their mean size (1.26 eV without RPBE)", "signs": "agree"}, "desorption": {"about": "Whole, by detailed balance with an ideal gas, assuming that every collision sticks with no barrier, on 15 sites a nm². It may react sooner. The adsorbate's atoms vibrate harmonically on a rigid slab, with imaginary modes and those under 50 cm⁻¹ raised to that, which understates the entropy of what is loosely bound.", "°C": [200, 300, 400], "rev-vdW-DF2_zero_point_change_on_adsorbing_eV": -0.01, "free_energy_of_adsorption_at_10_Pa_eV": {"rev-vdW-DF2": [-2.97, -2.64, -2.32], "r²SCAN+rVV10": [-3.23, -2.91, -2.58], "optB88-vdW": [-3.14, -2.81, -2.49], "RPBE": [-1.79, -1.46, -1.14]}, "log10_rate_constant_per_s": {"rev-vdW-DF2": [-27.7, -19.4, -13.6], "r²SCAN+rVV10": [-30.5, -21.7, -15.6], "optB88-vdW": [-29.6, -20.9, -14.9], "RPBE": [-15.2, -9.0, -4.7], "range": [15.3, 12.7, 10.9], "range_without_RPBE": [2.8, 2.3, 2.0]}}, "in_rev-vdW-DF2": {"bonded": "C to 1 Al (×3); C to 2 Al", "bonds_to_the_slab_Å": {"C2–Al(s)": [2.06], "C3–Al(s)": [1.99], "C6–Al(s)": [2.05, 2.14], "C7–Al(s)": [2.07]}, "own_bonds_Å": {"F1–C2": 1.38, "C2–C3": 1.38, "C3–C4": 1.43, "C4–H5": 1.1, "C4–C6": 1.42, "C6–C7": 1.51, "C7–F8": 1.41, "C7–F9": 1.41}, "bader_charge_e": -3.21, "bader_charges_e": {"F1": -0.64, "C2": -0.09, "C3": -0.64, "C4": -0.05, "H5": 0.08, "C6": -1.05, "C7": 0.46, "F8": -0.64, "F9": -0.64}, "work_function_eV": {"clean": 4.06, "with_it": 4.72}, "largest_move_of_a_slab_atom_Å": 0.56, "wavenumbers_cm-1": "52 61 135 153 176 193 203 236 250 312 375 425 483 506 542 737 748 865 874 924 950 1012 1142 1189 1340 1390 3002", "poses_and_their_eV_above_it_on_the_structures_mesh": [["C to 1 Al (×3); C to 2 Al", 0.0], ["C to 1 Al (×2); C to 2 Al", 0.06], ["C to 2 Al (×2); C to 2 Al and 1 Cu; C to 1 Al (×2)", 0.12], ["C to 2 Al (×2); C to 1 Al", 0.15]], "structure_Å": "F1 0.00 0.00 3.01; C2 -0.39 0.84 1.99; C3 -1.74 1.00 1.75; C4 -2.77 0.16 2.26; H5 -2.60 -0.42 3.18; C6 -3.95 -0.12 1.51; C7 -4.97 -1.13 1.99; F8 -5.91 -0.47 2.81; F9 -4.37 -2.08 2.85; Al(s) 0.96 1.10 0.46; Al(s) -1.93 2.13 0.12; Al(s) -2.85 -1.07 -0.06; Al(s) -4.85 0.99 0.05; Al(s) -5.86 -2.02 0.35"}, "run_times": ["a search for a fragment's poses with the learned potential PET-MAD (97 atoms): 1,069 s on 16 vCPUs (AMD EPYC).", "relaxations with a learned potential, and not DFT (97 atoms): 38 s on one shared H100.", "rev-vdW-DF2 relaxation of a slab, 6 runs (88 to 97 atoms): 45 to 357 s each on 16 vCPUs (AMD EPYC).", "rev-vdW-DF2 single point on a slab, with a search for lower electronic states, 3 runs (88 to 97 atoms): 29 to 243 s each on 16 vCPUs (AMD EPYC).", "r²SCAN+rVV10 single point on a slab, with a search for lower electronic states, 2 runs (88 to 97 atoms): 112 to 188 s each on 16 vCPUs (AMD EPYC, Intel Xeon).", "optB88-vdW single point on a slab, with a search for lower electronic states, 2 runs (88 to 97 atoms): 32 to 73 s each on 16 vCPUs (AMD EPYC).", "RPBE single point on a slab, with a search for lower electronic states, 2 runs (88 to 97 atoms): 34 to 55 s each on 16 vCPUs (AMD EPYC, Intel Xeon).", "rev-vdW-DF2 force constants of an adsorbate by finite differences in the DFT code, 2 runs (97 atoms): 856 to 978 s each on 16 vCPUs (AMD EPYC)."]}